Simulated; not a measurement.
{"formula": "CaHfF6", "space_group": "Fm-3m", "property": "band gap", "method": {"name": "HSE06, without phonons or spin–orbit coupling, but for the values that name the coupling", "program": "dft"}, "notes": ["The change that spin–orbit coupling makes to the gap is from HSE06 made self-consistent with it."], "values": {"band_gap_eV": 9.52, "gap_type": "direct", "valence_top_at": "Γ", "conduction_bottom_at": "Γ", "least_direct_gap_eV": 9.52, "band_gap_with_spin_orbit_eV": 9.52, "least_direct_gap_with_spin_orbit_eV": 9.52}, "structure": {"cell": {"a": 8.506}, "sites": [["Ca", "4a", 0, 0, 0], ["Hf", "4b", 0.5, 0.5, 0.5], ["F", "24e", 0.2646, 0, 0]], "relaxed_in": "r²SCAN", "starting_structure": "a calculated one, made by putting other elements into a structure from the Materials Project or the Crystallography Open Database and relaxing it with the learned potential PET-OMat"}, "ground_state": {"method": "r²SCAN", "program": "dft", "energy_above_hull_meV_per_atom": 26, "band_gap_eV": 8.25, "band_gap_with_spin_orbit_eV": 8.24, "magnetic_order": "none"}, "notes_on_the_results": {"notes": ["The remaining notes are on the crystal's structure and ground state.", "Another structure of this formula, one from our own calculations in space group P4_2/m, lies 20 meV per atom below the crystal."], "on_the_method": {"known_error": "In our tests on 19 halides to which it gave over 6 eV, HSE06 was 2 eV narrower than the measured gap on average."}}, "run_times": {"this_property": ["HSE06 single point with band energies (8 atoms, 3×3×3 k-mesh, bands at 3 k-points): 8 s on 16 vCPUs (AMD EPYC).", "HSE06 single point (8 atoms, 3×3×3 k-mesh): 6 s on 16 vCPUs (AMD EPYC).", "HSE06+SOC single point (8 atoms, 3×3×3 k-mesh): 19 s on 16 vCPUs (AMD EPYC).", "Together these used 8.8 vCPU-minutes."]}}